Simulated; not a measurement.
{"formula": "BaHgSnSe4", "space_group": "Ama2", "property": "Bader charges", "method": {"name": "r²SCAN+rVV10, with Bader's analysis of the density", "program": "our DFT code", "known_error": "In our tests on over 100 crystals, our DFT code's and VASP's mean charges of an element differed by 0.01 e in the median, and by about 0.3 e at most, in perchlorates, where our DFT code's match a calculation with all the electrons."}, "notes": ["Sites are numbered by element in the order of the structure's list, and are given only where an element's atoms differ by 0.05 e or more.", "A Bader charge is not an oxidation state: in a salt it's usually smaller, and in an alloy it also counts how the atoms share the space.", "Our own script averages the atoms' charges, and gives any maximum of the density on a bond between two like atoms of a non-metal or metalloid to those atoms.", "The values leave out spin–orbit coupling.", "The remaining notes are on the crystal's structure and ground state.", "The gap in r²SCAN+rVV10 is typically 20 to 30% too narrow, by our tests."], "values": {"mean_charges_e": {"Ba": 1.5, "Hg": 0.44, "Sn": 1.29, "Se": -0.81}, "charges_of_unlike_sites_e": {"Se1": -0.75, "Se2": -0.88, "Se3": -0.8}, "mean_basin_volumes_Å3": {"Ba": 27.9, "Hg": 26.1, "Sn": 20.1, "Se": 35.3}}, "structure": {"cell": {"a": 11.316, "b": 11.269, "c": 6.88}, "sites": [["Ba", "4a", 0, 0, 0], ["Hg", "4b", 0.25, 0.1717, 0.4421], ["Sn", "4b", 0.25, 0.2837, 0.9836], ["Se", "4b", 0.25, 0.0888, 0.7877], ["Se", "4b", 0.25, 0.4457, 0.738], ["Se", "8c", 0.0755, 0.2643, 0.2162]], "relaxed_in": "r²SCAN+rVV10", "starting_structure": "a calculated one, made by putting other elements into a structure from the Materials Project or the Crystallography Open Database and relaxing it with the learned potential PET-OMat"}, "ground_state": {"method": "r²SCAN+rVV10", "program": "our DFT code", "energy_above_hull_meV_per_atom": 0, "magnetic_order": "none"}, "run_times": {"this_property": ["Our DFT code, r²SCAN+rVV10 single point with Bader charges (14 atoms, 108 k-points): 42 s on 16 vCPUs (Intel Xeon)."]}}